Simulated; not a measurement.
{"formula": "NdCd", "space_group": "Pm-3m", "property": "orbital make-up of the electronic states", "method": {"name": "r²SCAN, with Löwdin's projections of the states", "program": "our DFT code", "known_error": "In our tests on 61 crystals, our DFT code and VASP agreed within 0.05 eV on a centre and 1 point on a share nine times in ten, but another choice of orbitals often changes a share by 10 to 60% of itself, and typically moves a centre by 0.1 eV, or by 0.3 for an early metal's d and 0.7 for a metal's p."}, "notes": ["Our DFT code projects the states on free atoms' orbitals, made orthogonal by Löwdin's method, and our own script averages over energy, so counts and shares are approximate.", "A shell's centre is the mean energy of the middle 80% of its filled states, over all its element's atoms, and its marks are the means around their 10% and 90% points. Its count includes its share of the bonds, so a formally empty shell has one too.", "In our tests against measurement (in arXiv:1505.05245 and arXiv:2007.11150), r²SCAN put the d states of Zn and Cd 1.6 to 3.2 eV too high.", "Energies are from the Fermi level, and states are counted down to −17 eV. A shell may have gaps between its marks, so its centre is a mean and needn't be a level. Weight in a distant band can pull a mark far out, and the centre too.", "Densities of states are of both spins, and are converged to about 5%, except beside narrow peaks and in dips. Those at the Fermi level are averaged over about 0.1 eV, so beside a steep edge they take in its tail.", "The rest of the states lies in shells that aren't named, such as most elements' outer s, or in no orbital, as between the atoms. Most metals' empty p shells aren't projected on, so their neighbours' counts and shares take in part of that weight.", "The d shell of Nd is wide enough to take in part of the neighbours' states, so its weight in the filled states and at the Fermi level can be too high.", "The remaining notes are on the crystal's structure and ground state.", "Nd is calculated as trivalent, with its 4f electrons held in the core, so their moment and levels are left out. Its PAW file is pslibrary's, regenerated with an added f projector that was set by agreement with VASP."], "caution": "The crystal's structure or ground state is in some doubt; see the notes after the results.", "structure": {"cell": {"a": 3.841}, "sites": [["Nd", "1a", 0, 0, 0], ["Cd", "1b", 0.5, 0.5, 0.5]], "relaxed_in": "r²SCAN", "starting_structure": "a calculated one from the Materials Project"}, "values": {"filled_shells": {"Nd 5d": {"electrons_per_atom": 2.6, "centre_eV": -1.39, "lower_mark_eV": -4.2, "upper_mark_eV": -0.2}, "Cd 4d": {"electrons_per_atom": 9.9, "centre_eV": -8.92, "lower_mark_eV": -9.0, "upper_mark_eV": -8.8}}, "states_at_the_fermi_level_per_eV_per_atom": 0.92, "mean_states_per_eV_per_atom_in_ranges_from_the_fermi_level": {"−1.5 to 0 eV": 0.82, "−0.3 to 0 eV": 1.0, "0 to 0.3 eV": 0.79, "0 to 1.5 eV": 0.78}, "shares_at_the_fermi_level_percent": {"Nd 5d": 74, "Cd 4d": 1, "the rest": 25}, "states_at_the_fermi_level_per_eV_per_atom_of_its_element": {"Nd 5d": 1.37, "Cd 4d": 0.013}}, "ground_state": {"method": "r²SCAN", "program": "our DFT code", "energy_above_hull_meV_per_atom": 0, "magnetic_order_without_4f_moments": "ferromagnetic"}, "notes_on_the_results": {"notes": ["Within 1.5 eV of the Fermi level the density of states, per eV and atom and averaged over about 0.1 eV, is highest (1.27) at the upper end of that range. Within 1.5 eV of the Fermi level it is lowest (0.58) at the lower end of that range.", "The remaining notes are on the crystal's structure and ground state.", "An estimate puts this formula's other structure higher. It rests on a stored DFT result in VASP's r²SCAN, shifted by a fit to the scale of our DFT code's r²SCAN. Only the shift depends on a structure that a learned potential relaxed.", "DFT often gives a metal weak moments, outside its 4f shells, that the real one lacks, so this one's may not be real."]}, "run_times": {"this_property": ["Our DFT code, r²SCAN single point with density of states (2 atoms, 9×9×9 k-mesh, 17×17×17 k-mesh for the density of states, spin-polarised): 16 s on 4 vCPUs (Intel Xeon)."]}}